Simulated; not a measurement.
{"formula": "TlErS2", "space_group": "R-3m", "property": "surface energy and band edges", "of": {"face": "(0 0 0 1)", "termination": "half a plane of Tl, with S at 2.25 Å beneath it as cut"}, "method": {"name": "r²SCAN+rVV10 on a slab, with HSE06 for the band edges that are marked so", "program": "our DFT code", "known_error": "In our tests on ten faces, ionisation energies were on average 0.4 eV off in HSE06 and 0.8 in r²SCAN, and up to 1.1 and 1.7 too low (MgO), and seven faces' affinities 0.3 and 0.4 eV off on average, and up to 0.9 and 1.2; the surface energy is untested."}, "notes": ["The cut leaves half of one plane on each side, and a face that ends in a whole plane can have very different values.", "The cut breaks 22.3 Tl–S (3.20 Å) bonds per nm², for the two new faces together.", "The band edges leave out the 4f levels of Er, which may really lie in the gap and set the ionisation energy or the affinity.", "The slab is bare and stoichiometric. A learned potential (PET-OMat) chose its cut and starting positions, from which r²SCAN+rVV10 relaxed it, with its middle held. A reconstruction may have been missed.", "The remaining notes are on the crystal's structure and ground state.", "Er is calculated as trivalent, with its 4f electrons held in the core, so their moment and levels are left out. Its PAW file is pslibrary's, regenerated with an added f projector that was set by agreement with VASP.", "The gap in r²SCAN+rVV10 is typically 20 to 30% too narrow, by our tests.", "With spin–orbit coupling a gap in r²SCAN+rVV10 is usually too narrow, so it needn't be nearer the real one than the gap without.", "The ground state's values with spin–orbit coupling are our DFT code's without it, plus the changes that VASP finds in r²SCAN, since our DFT code can't add it with our PAW files that hold 4f electrons in the core."], "caution": "The crystal's structure or ground state is in some doubt; see the notes after the results.", "values": {"surface_energy_J_per_m2": 0.33, "ionisation_energy_eV": 3.99, "electron_affinity_eV": 2.4, "ionisation_energy_hse06_eV": 4.09, "electron_affinity_hse06_eV": 2.18, "gap_at_face_eV": 1.59, "tensile_surface_stress_averaged_over_directions_N_per_m": 0.3, "outer_atoms_move_out_from_slab_middle_A": {"Tl": -0.38}}, "structure": {"cell": {"a": 3.945, "c": 22.391}, "sites": [["Tl", "3a", 0, 0, 0], ["Er", "3b", 0, 0, 0.5], ["S", "6c", 0, 0, 0.2326]], "relaxed_in": "r²SCAN+rVV10", "starting_structure": "a measured one from the Crystallography Open Database", "slab": {"atoms": 24, "thickness_A": 22.4, "surface_cell": {"a": 3.94, "b": 6.83, "gamma": 90.0}}}, "ground_state": {"method": "r²SCAN+rVV10", "program": "our DFT code", "energy_above_hull_meV_per_atom": 0, "magnetic_order_without_4f_moments": "none"}, "notes_on_the_results": {"notes": ["The values leave out spin–orbit coupling, which takes the crystal's gap from 1.59 to 1.47 eV, and can move both band edges.", "The remaining notes are on the crystal's structure and ground state.", "The ground state's band edges weren't searched for again with spin–orbit coupling, so its gap with that may be too wide."]}, "run_times": {"this_property": ["The learned potential PET-OMat, first guess at the structure, which DFT may not use (4 atoms): 7 s on 4 vCPUs (Intel Xeon).", "The learned potential PET-OMat, screening and relaxations of candidate slabs, 3 runs (at most 128 atoms): from 24 s (1 face) to 2.5 min (13 faces) on 16 vCPUs (AMD EPYC), summing to 3.5 min.", "Our DFT code, r²SCAN+rVV10 relaxation in a fixed cell, 6 runs (cell with vacuum): from 9 s (16 atoms, 15 k-points, 5 steps) to 39 s (40 atoms, 10 k-points, 6 steps) on 16 vCPUs (AMD EPYC), summing to 2.1 min.", "Our DFT code, r²SCAN+rVV10 single point, 7 runs: from 10 s (4 atoms, 162 k-points) to 45 s (28 atoms, 4 k-points, cell with vacuum) on 4 vCPUs (AMD EPYC), summing to 2.6 min.", "Our DFT code, r²SCAN+rVV10 single point, 5 runs (cell with vacuum): from 10 s (28 atoms, 18 k-points) to 22 s (40 atoms, 12 k-points) on 16 vCPUs (AMD EPYC), summing to 68 s.", "Our DFT code, r²SCAN+rVV10 single point with band energies, 3 runs (cell with vacuum): from 18 s (24 atoms, 18 k-points, bands at 26 k-points) to 44 s (40 atoms, 12 k-points, bands at 21 k-points) on 16 vCPUs (AMD EPYC), summing to 85 s.", "Our DFT code, r²SCAN+rVV10 single point with band energies, 2 runs (4 atoms, bands at 1 k-point): 7 s (100 k-points) and 7 s (81 k-points) on 4 vCPUs (AMD EPYC).", "Our DFT code, HSE06 single point with band energies, 2 runs (4 atoms, 100 k-points): 11 s (bands at 1 k-point) and 26 s (bands at 3 k-points) on 16 vCPUs (AMD EPYC).", "Our DFT code, HSE06 single point, 3 runs (cell with vacuum): from 1.7 min (16 atoms, 8 k-points) to 7.6 min (28 atoms, 4 k-points) on 16 vCPUs (AMD EPYC), summing to 14 min.", "Together these used 6.3 vCPU-hours.", "These runs were for 3 cuts of its faces together."]}}